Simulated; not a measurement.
{"formula": "CuFe2Cl6", "space_group": "Cc", "property": "magnetic ordering temperature, exchange couplings and magnons", "method": {"name": "r²SCAN+U+rVV10 (U = 2.5 eV on Fe) fit to collinear orders' energies, with a classical Monte Carlo", "program": "The DFT code and UppASD 6.0.2", "known_error": "On oxides and fluorides with a U it was mostly too low, and came within a quarter of the measured ordering temperature for 7 of 9 in our first test but only 1 of 11 in a second, where it gave 0.1 to 2 times the measured one, and it was far too high for a ferromagnetic iodide."}, "notes": ["These values belong to the calculated collinear order, which may well not be the real one, and another order would have others.", "The couplings are from the energies of collinear orders, with the relaxed crystal held. 65 runs were made, in cells of up to 36 atoms. The k-meshes have 24 to 48 points.", "This fit gave KCuF₃ five times its measured temperature, so with spins on Cu its temperatures may be far too high.", "The Curie–Weiss temperature is much rougher than an ordering temperature, and can have the wrong sign where couplings compete.", "A coupling's neighbours are the number of such pairs that an atom of its first site has, on average.", "With a U the couplings and magnons may still be too strong. Classical spins order too low, which can hide that in the temperature.", "An element's sites are numbered as they come in the structure.", "The remaining notes are on the crystal's structure and ground state.", "r²SCAN binds monovalent Cu in halides too weakly against divalent Cu and the metal, by 0.3 to 0.5 eV for each Cu atom in our tests against measurement. So it makes the real CuCl, CuBr and CuI unstable, and halides with less Cu too stable.", "r²SCAN+U+rVV10 can choose the wrong magnetic order, or give one to a crystal that really has none.", "With a U, an order of the d orbitals can distort a crystal far more than it really does."], "caution": "Some of these results are doubtful; see the notes after them.", "values": {"neel_temperature_K": null, "mean_field_temperature_K": null, "curie_weiss_temperature_K": -61, "model_keeps_the_order": null, "magnon_bandwidth_meV": null, "mean_spins_with_what_they_induce_μB": {"Cu": 1.0, "Fe1": 4.0, "Fe2": 4.0}, "chief_couplings": [{"pair": "Cu–Fe2", "distance_Å": 3.64, "neighbours": 1, "spins": "opposed", "J_meV": 8.4}, {"pair": "Cu–Fe2", "distance_Å": 3.99, "neighbours": 1, "spins": "parallel", "J_meV": 17.1}, {"pair": "Cu–Fe1", "distance_Å": 3.71, "neighbours": 1, "spins": "parallel", "J_meV": 17.6}, {"pair": "Cu–Fe1", "distance_Å": 4.06, "neighbours": 1, "spins": "opposed", "J_meV": 9.2}, {"pair": "Fe1–Fe1", "distance_Å": 3.73, "neighbours": 2, "spins": "opposed", "J_meV": -8.7}, {"pair": "Fe1–Fe1", "distance_Å": 7.12, "neighbours": 2, "spins": "opposed", "J_meV": -2.9}, {"pair": "Fe2–Fe2", "distance_Å": 3.82, "neighbours": 2, "spins": "opposed", "J_meV": -10.3}, {"pair": "Fe2–Fe2", "distance_Å": 7.05, "neighbours": 2, "spins": "opposed", "J_meV": -2.9}, {"pair": "Fe1–Fe2", "distance_Å": 4.29, "neighbours": 1, "spins": "parallel", "J_meV": -3.7}, {"pair": "Fe1–Fe2", "distance_Å": 4.88, "neighbours": 1, "spins": "opposed", "J_meV": -4.9}, {"pair": "Fe1–Fe2", "distance_Å": 5.7, "neighbours": 1, "spins": "parallel", "J_meV": 3.5}, {"pair": "Fe1–Fe2", "distance_Å": 7.07, "neighbours": 1, "spins": "opposed", "J_meV": 1.7}, {"pair": "Cu–Cu", "distance_Å": 6.41, "neighbours": 2, "spins": "opposed", "J_meV": -15.0}]}, "structure": {"cell": {"a": 12.822, "b": 11.415, "c": 6.241, "beta": 109.68}, "sites": [["Cu", "4a", 0, 0.166, 0], ["Fe", "4a", 0.1974, 0.4103, 0.0454], ["Fe", "4a", 0.3021, 0.0965, 0.4359], ["Cl", "4a", 0.1136, 0.096, 0.335], ["Cl", "4a", 0.1239, 0.2419, 0.8551], ["Cl", "4a", 0.125, 0.4225, 0.3425], ["Cl", "4a", 0.368, 0.0764, 0.1352], ["Cl", "4a", 0.3706, 0.2615, 0.6417], ["Cl", "4a", 0.3859, 0.4065, 0.1594]], "relaxed_in": "r²SCAN+U+rVV10 (U = 2.5 eV on Fe)", "starting_structure": "a calculated one from the Alexandria database"}, "ground_state": {"method": "r²SCAN+U+rVV10", "program": "dft", "energy_above_hull_meV_per_atom": 100, "magnetic_order": "antiferromagnetic"}, "notes_on_the_results": {"notes": ["They are fitted to E = −Σ J e·e over pairs of unit vectors, so a positive J favours parallel spins. There are 35 couplings, out to 7.4 Å, which take in those of longer bonds. Of the couplings, 22 are too small to tell from none, and taken as none. The fit misses the energies by 1.2 meV per spin, where those energies span 53 meV per spin. So large a misfit could hide weak couplings that matter, so the results are rough.", "All of one atom's couplings add up to: Cu +47.2, Fe1 +34.7, Fe2 +38.0 meV. In such a sum each counts as positive where it favours this order. In the model, parallel spins lie 17 meV per spin above this order, with the structure held.", "Cooled in UppASD, the model ends in a spiral or canted state, 0.65 meV per spin below this order. That gain is 3.1% of the cooled state's energy. In that state the Cu–Fe1 pairs at 4.06 Å that are opposed in this order have a mean cosine of +0.11, and the Cu–Cu pairs at 6.41 Å that are opposed in this order have a mean cosine of −0.57. The gain is under twice what the fit misses its own energies by, so it doesn't show which state is really lower.", "In a classical Monte Carlo (UppASD) the cooled state orders at 75 K, against 161 K in mean field. Since that state isn't the collinear order that was calculated, neither of its temperatures is given as a value.", "With the same couplings, quantum spins that all had one S would have mean-field and Curie–Weiss temperatures (S + 1)/S times as large as these classical ones. But the model's moments differ in size, and if the real spins do too, no such factor holds.", "The remaining notes are on the crystal's structure and ground state.", "The crystal's relaxation began in space group C2/c with 18 atoms in the primitive cell, and didn't keep that symmetry.", "In rougher runs, whose k-points may differ, another magnetic order lies only 1.0 meV per Cu or Fe atom below the one that is given, and has a gap in r²SCAN+U+rVV10 that is about 0.3 eV narrower.", "The crystal has moments on Cu, which has no U, and in our tests on such compounds the gap in r²SCAN+U+rVV10 was typically a third of HSE06's."]}, "run_times": {"this_property": ["r²SCAN+U+rVV10 single point, 65 runs (spin-polarised): from 15 s (18 atoms, 48 k-points) to 4.0 min (36 atoms, 36 k-points) on 16 vCPUs, summing to 60 min.", "UppASD, classical Heisenberg Monte Carlo temperature scan with the model's ground state (6 spins and 26 couplings per cell, supercells of some thousands of spins): 57 s on 16 vCPUs (AMD EPYC).", "Together these used 16 vCPU-hours."]}}